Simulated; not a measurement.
{"formula": "Zr2MnFe3", "space_group": "P6_3/mmc", "property": "magnetic moments under pressure", "method": {"name": "r²SCAN, from cells of slightly less and more volume with the shape and atoms relaxed, at 0 K", "program": "dft", "known_error": "In our tests of r²SCAN on three strongly magnetic metals, the net moment's fall with pressure was within 12% of the measured one in two of them, but three times too small in YFe₂, and in 29 crystals whose d ln m/d ln V was 1 or more, another meta-GGA found no magnetic order in half, and typically differed by a factor of two in the rest."}, "notes": ["The remaining notes are on the crystal's structure and ground state.", "r²SCAN puts the magnetic metals Cr, Fe and Co too low in energy beside many of their compounds, so one that has been made can seem unstable, most of all where that element is among its competing phases.", "r²SCAN can give a metal moments that are too large, or that the real one lacks, and can choose the wrong order."], "caution": "The crystal's structure or ground state is in some doubt; see the notes after the results.", "values": {"log_moment_slope_with_log_volume": 1.18, "hydrostatic_bulk_modulus_GPa": 127}, "structure": {"cell": {"a": 5.009, "c": 8.428}, "sites": [["Zr", "4f", "1/3", "2/3", 0.064], ["Mn", "2a", 0, 0, 0], ["Fe", "6h", 0.8326, 0.6652, 0.25]], "relaxed_in": "r²SCAN", "starting_structure": "a calculated one from the Alexandria database"}, "ground_state": {"method": "r²SCAN", "program": "dft", "energy_above_hull_meV_per_atom": 23, "magnetic_order": "ferrimagnetic"}, "notes_on_the_results": {"notes": ["With 2% less and more volume (steps of 0.02 in ln V), and the shape and atoms relaxed, in the same magnetic order, the pressure changes by +2.64 and −2.45 GPa, which is a bulk modulus of 127 GPa. Each 1% of volume changes a by 0.30% and c by 0.39%.", "The integral of the spin density's size, which is 2.30 μB per atom, changes by −2.42% when squeezed and by +2.30% when stretched, so d ln m/d ln V is 1.18. The net moment changes by −0.078 and +0.072 μB per formula unit.", "The remaining notes are on the crystal's structure and ground state.", "Another structure of this formula, one from the Materials Project in space group R-3m, lies 18 meV per atom below the crystal."]}, "run_times": {"this_property": ["r²SCAN relaxation in a fixed cell, 5 runs (12 atoms, 600 k-points, spin-polarised): from 10 s (1 step) to 36 s (3 steps) on 16 vCPUs, summing to 2.3 min."]}}